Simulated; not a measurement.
{"formula": "Mg3AgAu5", "space_group": "P6_3/mcm", "property": "Mössbauer parameters", "of": {"nucleus": "197Au"}, "method": {"name": "r²SCAN", "program": "dft", "known_error": "Those of linear gold(I) were 11 to 38% too small, and those of square-planar gold(III) up to 1.9 mm/s off, most of all where the measured one is near zero."}, "notes": ["Spin–orbit coupling is left out, which can move the gradients at and beside Au. In our tests it moved some heavy elements' by next to nothing, and Bi's in Bi₂Se₃ by over half.", "The line was fitted to shifts from −1.47 to +2.45 mm/s, so one outside that range may be further off."], "caution": "Some of these results are doubtful; see the notes after them.", "values": {"sites": {"Au1": {"isomer_shift_mm_per_s": null, "quadrupole_splitting_mm_per_s": -1.77, "Vzz_1e21_V_per_m2": -16.7, "asymmetry": 0, "Vzz_axis": "along c (towards a neighbouring Au)"}, "Au2": {"isomer_shift_mm_per_s": null, "quadrupole_splitting_mm_per_s": 0.87, "Vzz_1e21_V_per_m2": 8.0, "asymmetry": 0.42, "Vzz_axis": "along c (towards a neighbouring Mg)"}}}, "structure": {"cell": {"a": 8.014, "c": 5.662}, "sites": [["Mg", "6g", 0.3471, 0, 0.25], ["Ag", "2b", 0, 0, 0], ["Au", "4d", "1/3", "2/3", 0], ["Au", "6g", 0.6806, 0, 0.25]], "relaxed_in": "r²SCAN", "starting_structure": "a calculated one from the Alexandria database"}, "ground_state": {"method": "r²SCAN", "program": "dft", "energy_above_hull_meV_per_atom": 25, "magnetic_order": "none"}, "notes_on_the_results": {"notes": ["The parameters are for atoms at rest. Velocities are for the γ ray of 77.3 keV. The splitting has the sign of eQVzz, for the ground level's tabulated quadrupole moment Q of +547 mb (Stone, IAEA, INDC(NDS)-0833, 2021). A site's number counts its element's sites in the structure's order.", "At Au1 the isomer shift comes out as +1.26 mm/s.", "At Au2 the isomer shift comes out as +4.07 mm/s.", "At Au2, a coarser mesh of k-points changes the quadrupole splitting by 0.08 mm/s.", "By Löwdin's projections in the DFT code, Au1's d orbitals hold 9.80 electrons, and dxy + dx²−y² − (dxz + dyz)/2 − dz² is +0.02, with z along the axis of Vzz; Au2's d orbitals hold 9.84 electrons, and dxy + dx²−y² − (dxz + dyz)/2 − dz² is −0.02, with z along the axis of Vzz. These counts move charge from anions to cations, so they compare only between sites with like neighbours, and to about 0.03 electron. A positive imbalance makes Vzz more positive, but uneven p orbitals, which aren't counted, often outweigh it.", "The isomer shift is against a source in Pt, from the density at the nucleus by a straight line that is fitted to the measured shifts of 12 sites. It misses those by nearly a fifth of their range, so the shift isn't given as a value."]}, "run_times": {"this_property": ["r²SCAN single point with electric field gradients (18 atoms, 704 k-points): 82 s on 4 vCPUs (Intel Xeon).", "r²SCAN single point with electric field gradients on a coarser k-mesh as a check (18 atoms, 324 k-points): 38 s on 4 vCPUs (Intel Xeon).", "r²SCAN single point (18 atoms, 324 k-points): 83 s on 4 vCPUs (Intel Xeon).", "Together these used 14 vCPU-minutes."]}}